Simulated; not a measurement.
{"property": "formation energy and charge levels of a defect in a 2D semiconductor or insulator", "host": "monolayer PtSe₂ (1T)", "formula": "PtSe2", "defect": "an interstitial of Pd inside the layer", "symbol": "Pd_i", "series": ["Interstitials in monolayer PtSe₂, with what is put in changing", "Monolayers with Pd as an interstitial, with the host changing"], "method": "Plane-wave PAW DFT in our DFT code, on a free-standing monolayer that repeats only in its plane, with no symmetry and no vibrations. r²SCAN+rVV10 made 112 rough relaxations in a cell of 36 sites at one k-point, from different sites, remade bonds, random moves and net spins, and from the lowest neutral shapes among 120 relaxations in a learned potential. The search had no starts from the learned potential PET-MAD. In 3,051 other cases its starts gave a neutral form over 0.1 eV (4% of a typical gap) below the other first starts' in 1.0%, and such a form of another defect in 2.4%. That test covered only neutral states. r²SCAN+rVV10 relaxed the lowest few at each charge in the main cell of 75 sites at Γ, and HSE06, which has no dispersion here, relaxed the lowest few of those, and each charge's shape at the next. r²SCAN+rVV10 also tried HSE06's lowest. rev-vdW-DF2 relaxed only r²SCAN+rVV10's lowest, or failing that HSE06's. Each of these three functionals has its own lattice, which is held. Forces were brought under 0.025 eV/Å. The charges from −2 to +2 were tried. The screened hybrid is a single point on HSE06's structure. It is r²SCAN with a share of exact exchange that follows the sheet's calculated screening, from 6% at short range to 100% at long range. Spin–orbit coupling is only in the values that name it, which are single points with any moment along the normal. Each listed charge's lowest state in the main cell was tested by our DFT code's search for lower electronic states. A charged cell is corrected to a lone defect by our own form of the dielectric-slab correction (after Komsa and others, Phys. Rev. X 4, 031044), with r²SCAN+rVV10's static polarisabilities and the far atoms' potentials.", "lab_check_and_known_error": "This kind missed its lab check for levels, sites and ionisation energies, and passed it for the type of doping. The levels were measured by tunnelling in Mo and W dichalcogenides on substrates, while these sheets are free, and are themselves uncertain by 0.1 to 0.35 eV. With spin–orbit shifts added, HSE06's one-electron levels missed 21 measured depths by 0.30 eV on average (14% of the gap, against a mark of 10%), mostly by being shallower, and ordered 87% of clearly different pairs rightly. Its charge transition levels missed 12 by 0.29 eV (15%), the screened hybrid's by 0.27 (14%), and both ordered only 55% rightly. HSE06 had the measured type of doping in 24 of 26 cases, and the site, shape or spin in 10 of 14, some of them measured on thicker crystals, and two hosts' ionisation energies missed by 3% on average. Before doubtful measurements were set aside those were 25 of 29, 10 of 15 and, for three hosts, 6%. No formation energy was checked against a measurement. In r²SCAN+rVV10, and mostly in Mo and W dichalcogenides, a cell about twice as large moved formation energies and levels by 0.02 eV on average (under 1% of the mean energy or gap), though a shallow carrier's can move by 0.2. In that functional VASP repeated 49 formation energies to 0.02 eV on average (0.7% of their mean size), and 99 levels to under 0.01 eV (0.3% of the gap). In 59 cases from across this kind, a search with three times the starts found an HSE06 state that was over 0.1 eV lower (4% of a typical gap) at 10 of 195 charges, by up to 0.85 eV, though at none in a Mo or W dichalcogenide.", "definitions": "A defect counts as named while its guests stay near their sites and no other atom leaves its own by most of a bond. Other defects of the same atoms, such as swaps, weren't searched in full. Charge transition levels are thermodynamic, between the lowest shapes and spins found at each charge, and include the weakly screened energy of charging a sheet in vacuum. Of the band gaps, only the screened hybrid's and G₀W₀'s have that energy too, so a level just beyond another method's edge (a negative depth) can be inside a free sheet's gap. The screened hybrid's depths can be a few tenths of an eV too large, as its gap is mostly wider than G₀W₀'s and lacks spin–orbit coupling. A substrate or a dielectric would narrow the gap, and make donors and acceptors shallower. A carrier spreads over the cell if its mean weight on the outer half of the atoms is over 60% of that on all. A charge that is only such a carrier isn't counted, and a method that doesn't hold a charge has no value for its levels. A defect that is positive at mid-gap acts as a donor, and one that is negative as an acceptor, while a neutral one may still be a deep trap. There two charges are given where a level lies within 0.1 eV, and a neutral defect's spread carrier counts as given up. The screening length is 2π times the in-plane polarisability. One-electron levels are Kohn–Sham eigenvalues above that method's valence band, aligned by the far atoms with no charge correction. They're among the ten bands on either side of the last filled one, less those that spread over the cell. Without spin or spin–orbit coupling each holds two electrons. HSE06's solid reservoirs have r²SCAN+rVV10's cells, which are scaled to its own minimum unless they hold layers, chains or molecules. In a limit that is rich in one of the host's elements, the monolayer sets the other's, and no further compound is considered. A method in which the monolayer is unstable against its elements has no such limits. Heights count from the bent sheet, and nearest atoms are in Å from the defect's middle, with z along the normal. Moments are Hirshfeld's. A small v is a vacancy.", "notes": ["HSE06 suits metals poorly, so its formation energies that rest on metallic Pt are less sure, though the levels don't rest on that. In HSE06, r²SCAN+rVV10 and rev-vdW-DF2 that metal has a cohesion of about 4.9, 6.1 and 5.9 eV an atom.", "HSE06 suits metals poorly, so its formation energies that rest on metallic Pd are less sure, though the levels don't rest on that. In HSE06, r²SCAN+rVV10 and rev-vdW-DF2 that metal has a cohesion of about 3.0, 4.4 and 4.0 eV an atom.", "In HSE06 and r²SCAN+rVV10 neutral Pd_i is metastable, since the same atoms are lower as another defect, which is described at the end. No barrier between them was calculated, and no other neutral value is of that form.", "Pd_i(-1) is counted, in r²SCAN+rVV10 and the runs that start from it, with another shape. There: One Pt lies 1.44 Å along the normal and 0.26 Å sideways from a site of Pt, with 3 Se at 2.36 (×2) and 2.39 Å and 1 Pd at 2.85 Å. From it, that site's other neighbours are 3 Se at 3.41 and 3.97 (×2) Å. One Pd lies 1.34 Å along the normal and 0.32 Å sideways from a site of Pt, with 3 Se at 2.38 (×2) and 2.46 Å and 1 Pt at 2.85 Å.", "In HSE06 the level to the charge +2 lies well inside the valence band, and isn't listed."], "host_values": {"lattice_constants_Å": {"HSE06": [3.692], "r²SCAN+rVV10": [3.684], "rev-vdW-DF2": [3.719]}, "bonds_in_HSE06_Å": {"Pt–Se": [2.5]}, "band_gap_eV": {"HSE06": 1.98, "screened hybrid": 2.47, "r²SCAN+rVV10": 1.57, "rev-vdW-DF2": 1.3, "r²SCAN+rVV10 with spin–orbit coupling": 1.4, "G₀W₀ from r²SCAN, on HSE06's structure": 2.35}, "valence_band_from_the_vacuum_eV": {"HSE06": -6.13, "screened hybrid": -6.44, "r²SCAN+rVV10": -5.95, "rev-vdW-DF2": -5.86, "r²SCAN+rVV10 with spin–orbit coupling": -5.75}, "static_screening_length_in_r²SCAN+rVV10_Å": 45.9, "formation_energy_eV_per_formula_unit": {"HSE06": -1.55, "r²SCAN+rVV10": -1.06, "rev-vdW-DF2": -0.88}}, "formation_energy_when_neutral_eV": {"caution": "Some of these results are doubtful; see the notes after them.", "from fcc Pd": {"HSE06": 2.6, "r²SCAN+rVV10": 2.73, "rev-vdW-DF2": 2.5}, "notes_on_the_results": {"caution": ["The defect overlaps its images, so this value depends on the cell's size. In r²SCAN+rVV10 it moves by +0.12 eV from Γ to the zone's boundary. At the charge 0 the same atoms were 1.4 eV lower as another defect, in HSE06, which isn't counted."]}}, "energy_released_as_the_free_neutral_atom_joins_the_sheet_eV": {"HSE06": 0.36, "r²SCAN+rVV10": 1.69, "rev-vdW-DF2": 1.53}, "charge_with_the_Fermi_level_at_mid_gap": {"HSE06": "0", "screened hybrid": "0", "r²SCAN+rVV10": "0", "rev-vdW-DF2": "0"}, "charges_stable_within_the_gap": {"HSE06": [1, 0, -1], "screened hybrid": [1, 0, -1]}, "charge_transition_levels": [{"transition": "(+1/0)", "caution": "Some of these results are doubtful; see the notes after them.", "from_the_vacuum_eV": {"HSE06": -5.58, "screened hybrid": -5.65, "r²SCAN+rVV10": -5.67, "rev-vdW-DF2": -5.71, "r²SCAN+rVV10 with spin–orbit coupling": -5.62}, "above_the_valence_band_eV": {"HSE06": 0.56, "screened hybrid": 0.79, "r²SCAN+rVV10": 0.28, "rev-vdW-DF2": 0.15, "r²SCAN+rVV10 with spin–orbit coupling": 0.13}, "below_the_conduction_band_eV": {"HSE06": 1.42, "screened hybrid": 1.69, "r²SCAN+rVV10": 1.29, "rev-vdW-DF2": 1.16, "r²SCAN+rVV10 with spin–orbit coupling": 1.26}, "notes_on_the_results": {"caution": ["At the charge +1 the same atoms were 1.0 eV lower as another defect, in r²SCAN+rVV10's rough search, which isn't counted. At the charge 0 the same atoms were 1.4 eV lower as another defect, in HSE06, which isn't counted."]}}, {"transition": "(0/-1)", "caution": "Some of these results are doubtful; see the notes after them.", "from_the_vacuum_eV": {"HSE06": -4.74, "screened hybrid": -4.72, "r²SCAN+rVV10": -4.72, "rev-vdW-DF2": -4.72, "r²SCAN+rVV10 with spin–orbit coupling": -4.72}, "above_the_valence_band_eV": {"HSE06": 1.39, "screened hybrid": 1.73, "r²SCAN+rVV10": 1.23, "rev-vdW-DF2": 1.14, "r²SCAN+rVV10 with spin–orbit coupling": 1.03}, "below_the_conduction_band_eV": {"HSE06": 0.59, "screened hybrid": 0.75, "r²SCAN+rVV10": 0.34, "rev-vdW-DF2": 0.16, "r²SCAN+rVV10 with spin–orbit coupling": 0.37}, "notes_on_the_results": {"caution": ["At the charge -1, r²SCAN+rVV10 has another shape or spin than HSE06, and rev-vdW-DF2 starts from that. At the charge 0 the same atoms were 1.4 eV lower as another defect, in HSE06, which isn't counted. At the charge -1 the same atoms were 0.4 eV lower as another defect, in HSE06, which isn't counted."]}}, {"transition": "(-1/-2)", "caution": "Some of these results are doubtful; see the notes after them.", "from_the_vacuum_eV": {"HSE06": -3.71, "screened hybrid": -3.78, "r²SCAN+rVV10": -3.72, "rev-vdW-DF2": -3.88, "r²SCAN+rVV10 with spin–orbit coupling": -3.69}, "above_the_valence_band_eV": {"HSE06": 2.42, "screened hybrid": 2.66, "r²SCAN+rVV10": 2.23, "rev-vdW-DF2": 1.98, "r²SCAN+rVV10 with spin–orbit coupling": 2.06}, "below_the_conduction_band_eV": {"HSE06": -0.44, "screened hybrid": -0.19, "r²SCAN+rVV10": -0.66, "rev-vdW-DF2": -0.68, "r²SCAN+rVV10 with spin–orbit coupling": -0.67}, "notes_on_the_results": {"caution": ["At the charge -1, r²SCAN+rVV10 has another shape or spin than HSE06, and rev-vdW-DF2 starts from that. At the charge -1 the same atoms were 0.4 eV lower as another defect, in HSE06, which isn't counted. At the charge -2 the same atoms were 0.2 eV lower as another defect, in r²SCAN+rVV10's rough search, which isn't counted."]}}], "agreement_of_the_methods": "HSE06, r²SCAN+rVV10 and rev-vdW-DF2 agree on the sign of the formation energy from the elements, and span 0.23 eV, or 8% of the largest. HSE06, screened hybrid, r²SCAN+rVV10 and rev-vdW-DF2 agree on its charge at mid-gap. From the vacuum, the 4 functionals' (+1/0) levels span 0.13 eV, or 7% of HSE06's gap. From the vacuum, the 4 functionals' (0/-1) levels span 0.02 eV, or 1% of HSE06's gap. From the vacuum, the 4 functionals' (-1/-2) levels span 0.17 eV, or 9% of HSE06's gap.", "states": [{"charge": 1, "method": "HSE06", "net_spin_μB": 1, "structure": "One Pt lies 1.06 Å along the normal and 0.40 Å sideways from a site of Pt, with 4 Se at 2.39 (×2) and 2.47 (×2) Å and 1 Pd at 2.78 Å. From it, that site's other neighbours are 2 Se at 3.86 Å. One Pd lies 1.49 Å along the normal and 0.63 Å sideways from a site of Pt, with 3 Se at 2.37 (×2) and 2.53 Å and 1 Pt at 2.78 Å.", "largest_moments_μB": ["Se 0.31", "Pt 0.28", "Se 0.12", "Pd 0.09"], "Bader_charges_e": ["Pt +0.04", "Pd +0.26"], "one_electron_levels_in_the_gap_eV": {"HSE06": ["0.02: up, filled, 73% on Se, 22% on Pt, 5% on Pd", "1.02: up, empty, 52% on Se, 31% on Pd, 17% on Pt", "1.47: up, empty, 57% on Se, 41% on Pt", "0.98: down, empty, 57% on Se, 29% on Pt, 14% on Pd", "1.11: down, empty, 51% on Se, 25% on Pd, 24% on Pt", "1.62: down, empty, 57% on Se, 40% on Pt"], "r²SCAN+rVV10 with spin–orbit coupling": ["0.30: empty", "0.53: empty", "0.58: empty", "0.86: empty", "0.98: empty"]}, "charge_correction_eV": 0.75, "nearest_atoms": ["Pt 0.00 0.51 -1.10", "Pd 0.00 -0.51 1.49", "Se 0.00 1.95 0.92", "Se 2.32 -1.02 1.58", "Se -2.32 -1.02 1.58", "Se 2.27 1.15 -1.51", "Se -2.27 1.15 -1.51", "Se 0.00 -1.95 -1.27", "Pt 1.89 -2.99 0.08", "Pt -1.89 -2.99 0.08", "Pt -1.92 3.23 -0.13", "Pt 1.92 3.23 -0.13", "Se 0.00 -4.05 1.37", "Se 0.00 4.30 -1.41", "Pt 3.86 0.11 0.03", "Pt -3.86 0.11 0.03"], "next_states_found": [{"higher_by_eV": {"HSE06": 0.34}, "net_spin_μB": 1, "structure": "One Pt lies 1.30 Å along the normal and 0.30 Å sideways from a site of Pt, with 3 Se at 2.36, 2.39 and 2.41 Å and 1 Pd at 2.66 Å. From it, that site's other neighbours are 3 Se at 3.50, 3.60 and 3.93 Å. One Pd lies 1.33 Å along the normal and 0.35 Å sideways from a site of Pt, with 3 Se at 2.36, 2.40 and 2.48 Å and 1 Pt at 2.66 Å. The sheet bends by 0.2 Å across the cell."}, {"higher_by_eV": {"HSE06": 0.36}, "net_spin_μB": 1, "structure": "One Pt lies 1.84 Å along the normal and 0.43 Å sideways from a site of Pt, with 3 Se at 2.39 (×2) and 2.44 Å and 1 Pd at 2.64 Å. From it, that site's other neighbours are 3 Se at 3.64 and 4.27 (×2) Å. One Pd lies 0.69 Å along the normal and 0.24 Å sideways from a site of Pt, with 4 Se at 2.45 (×3) and 2.60 Å and 1 Pt at 2.64 Å."}]}, {"charge": 0, "method": "HSE06", "net_spin_μB": 0, "structure": "One Pt lies 1.40 Å along the normal and 0.31 Å sideways from a site of Pt, with 3 Se at 2.35, 2.38 and 2.41 Å and 1 Pd at 2.84 Å. From it, that site's other neighbours are 3 Se at 3.57, 3.69 and 4.00 Å. One Pd lies 1.42 Å along the normal and 0.38 Å sideways from a site of Pt, with 3 Se at 2.35, 2.38 and 2.50 Å and 1 Pt at 2.84 Å. The sheet bends by 0.2 Å across the cell.", "Bader_charges_e": ["Pt -0.01", "Pd +0.18"], "one_electron_levels_in_the_gap_eV": {"HSE06": ["0.19: filled, 70% on Se, 22% on Pt, 8% on Pd", "0.31: filled, 54% on Se, 28% on Pt, 18% on Pd", "1.44: empty, 52% on Se, 27% on Pt, 21% on Pd", "1.61: empty, 53% on Se, 36% on Pt, 11% on Pd"], "r²SCAN+rVV10 with spin–orbit coupling": ["0.12 (×2): filled", "0.36 (×2): filled", "0.79 (×2): empty", "1.00 (×2): empty"]}, "nearest_atoms": ["Pt -0.10 0.14 -1.40", "Pd 0.22 0.02 1.42", "Se -0.33 2.31 1.43", "Se 2.13 0.87 -1.46", "Se -2.34 0.92 -1.54", "Se 1.99 -1.57 1.55", "Se -0.08 -2.26 -1.48", "Se -1.97 -1.20 1.49", "Pt -1.89 -3.23 0.00", "Pt 1.68 2.95 -0.01", "Pt 3.63 -0.23 0.16", "Pt -3.81 -0.13 0.10", "Pt 1.77 -3.35 -0.09", "Pt -2.04 3.05 -0.15", "Se 3.53 1.95 1.39"], "next_states_found": [{"higher_by_eV": {"HSE06": 0.34}, "net_spin_μB": 4, "structure": "One Pt lies 1.21 Å along the normal from a site of Pt, with 3 Se at 2.41 Å and 1 Pd at 2.63 Å. From it, that site's other neighbours are 3 Se at 3.41 and 3.74 (×2) Å. One Pd lies 1.40 Å along the normal and 0.23 Å sideways from a site of Pt, with 3 Se at 2.44 (×2) and 2.47 Å and 1 Pt at 2.63 Å."}]}, {"charge": -1, "method": "HSE06", "net_spin_μB": 1, "structure": "One Pt lies 1.75 Å along the normal and 0.47 Å sideways from a site of Pt, with 3 Se at 2.37 (×2) and 2.50 Å and 1 Pd at 2.74 Å. From it, that site's other neighbours are 3 Se at 3.61 and 4.16 (×2) Å. One Pd lies 0.88 Å along the normal and 0.25 Å sideways from a site of Pt, with 4 Se at 2.42 (×2), 2.45 and 2.50 Å and 1 Pt at 2.74 Å.", "largest_moments_μB": ["Pt 0.46"], "Bader_charges_e": ["Pt -0.08", "Pd +0.16"], "one_electron_levels_in_the_gap_eV": {"HSE06": ["0.02 (×2): up, filled, 62% on Se, 29% on Pt, 8% on Pd", "0.34: up, filled, 60% on Se, 21% on Pd, 19% on Pt", "0.52: up, filled, 68% on Se, 21% on Pt, 11% on Pd", "0.75: up, filled, 53% on Se, 42% on Pt, 5% on Pd", "1.93: up, empty, 59% on Se, 26% on Pt, 15% on Pd", "0.07: down, filled, 63% on Se, 33% on Pt, 5% on Pd", "0.13: down, filled, 58% on Se, 30% on Pt, 12% on Pd", "0.42: down, filled, 55% on Se, 23% on Pd, 23% on Pt", "0.55: down, filled, 68% on Se, 22% on Pt, 10% on Pd", "1.58: down, empty, 48% on Se, 47% on Pt, 5% on Pd"], "r²SCAN+rVV10 with spin–orbit coupling": ["0.06 (×2): filled", "0.38 (×2): filled", "0.55: filled", "0.65: filled", "0.70: filled", "1.05: empty", "1.10: empty", "1.30: empty"]}, "charge_correction_eV": 0.78, "nearest_atoms": ["Pt -0.31 -0.18 -1.75", "Pd 0.31 0.18 0.90", "Se 1.73 1.00 -0.92", "Se 0.19 -2.50 -1.62", "Se -2.07 1.41 -1.62", "Se -0.13 2.49 1.44", "Se 2.09 -1.36 1.44", "Se -1.81 -1.04 1.42", "Pt 3.77 -0.04 0.13", "Pt 1.85 3.29 0.13", "Pt -1.68 -3.13 -0.03", "Pt -3.55 0.11 -0.03", "Se -3.52 -2.03 -1.31", "Pt -1.83 3.37 -0.09", "Pt 2.00 -3.26 -0.09"], "next_states_found": [{"higher_by_eV": {"HSE06": 0.09}, "net_spin_μB": 1, "structure": "One Pt lies 1.31 Å along the normal and 0.30 Å sideways from a site of Pt, with 3 Se at 2.35, 2.37 and 2.40 Å and 1 Pd at 2.89 Å. From it, that site's other neighbours are 3 Se at 3.51, 3.69 and 3.97 Å. One Pd lies 1.56 Å along the normal and 0.22 Å sideways from a site of Pt, with 3 Se at 2.40, 2.43 and 2.49 Å and 1 Pt at 2.89 Å. The sheet bends by 0.1 Å across the cell."}, {"higher_by_eV": {"HSE06": 0.1}, "net_spin_μB": 3, "structure": "One Pt lies 1.31 Å along the normal and 0.26 Å sideways from a site of Pt, with 3 Se at 2.38 (×2) and 2.45 Å and 1 Pd at 2.65 Å. From it, that site's other neighbours are 3 Se at 3.31 and 3.87 (×2) Å. One Pd lies 1.28 Å along the normal and 0.24 Å sideways from a site of Pt, with 3 Se at 2.42 (×2) and 2.47 Å and 1 Pt at 2.65 Å."}]}, {"charge": -2, "method": "HSE06", "net_spin_μB": 0, "structure": "One Pt lies 1.85 Å along the normal and 0.59 Å sideways from a site of Pt, with 3 Se at 2.35 (×2) and 2.68 Å and 1 Pd at 2.68 Å. From it, that site's other neighbours are 3 Se at 3.61 and 4.29 (×2) Å. One Pd lies 0.70 Å along the normal and 0.17 Å sideways from a site of Pt, with 4 Se at 2.39 and 2.47 (×3) Å and 1 Pt at 2.68 Å.", "Bader_charges_e": ["Pt -0.23", "Pd +0.15"], "one_electron_levels_in_the_gap_eV": {"HSE06": ["0.15 (×2): filled, 63% on Se, 31% on Pt, 6% on Pd", "0.39: filled, 56% on Se, 37% on Pt, 8% on Pd", "0.46: filled, 51% on Se, 27% on Pt, 22% on Pd", "0.82: filled, 61% on Se, 20% on Pt, 18% on Pd", "1.09: filled, 47% on Se, 46% on Pt, 7% on Pd"], "r²SCAN+rVV10 with spin–orbit coupling": ["0.03 (×2): filled", "0.11 (×2): filled", "0.29 (×2): filled", "0.46 (×2): filled", "0.68 (×2): filled", "0.87 (×2): filled"]}, "charge_correction_eV": 3.1, "nearest_atoms": ["Pt -0.33 -0.19 -1.86", "Pd 0.33 0.19 0.71", "Se 1.84 1.06 -0.92", "Se 0.24 -2.46 -1.65", "Se -2.01 1.44 -1.65", "Se -1.72 -1.00 1.37", "Se 0.00 2.52 1.45", "Se 2.18 -1.26 1.45", "Pt 3.87 0.04 0.13", "Pt 1.97 3.33 0.13", "Se -3.44 -1.99 -1.33", "Pt -1.61 -3.09 -0.05", "Pt -3.48 0.15 -0.05", "Pt -1.72 3.38 -0.08", "Pt 2.07 -3.18 -0.09"], "next_states_found": [{"higher_by_eV": {"HSE06": 0.06}, "net_spin_μB": 0, "structure": "One Pt lies 1.46 Å along the normal and 0.24 Å sideways from a site of Pt, with 3 Se at 2.37 (×2) and 2.41 Å and 1 Pd at 2.93 Å. From it, that site's other neighbours are 3 Se at 3.47 and 3.98 (×2) Å. One Pd lies 1.43 Å along the normal and 0.24 Å sideways from a site of Pt, with 3 Se at 2.41 (×2) and 2.47 Å and 1 Pt at 2.93 Å. Its moments are opposed (a broken-symmetry state), so this isn't a true gap between multiplets."}, {"higher_by_eV": {"HSE06": 0.09}, "net_spin_μB": 2, "structure": "One Pt lies 1.42 Å along the normal and 0.27 Å sideways from a site of Pt, with 3 Se at 2.37 (×2) and 2.42 Å and 1 Pd at 2.89 Å. From it, that site's other neighbours are 3 Se at 3.40 and 3.96 (×2) Å. One Pd lies 1.41 Å along the normal and 0.28 Å sideways from a site of Pt, with 3 Se at 2.40 (×2) and 2.49 Å and 1 Pt at 2.89 Å."}]}], "lowest_neutral_shapes_of_the_search": [{"method": "r²SCAN+rVV10, roughly, in the small cell", "above_the_lowest_eV": 0.0, "net_spin_μB": 0, "structure": "One Pt lies 1.23 Å along the normal and 0.35 Å sideways from a site of Pt, with 3 Se at 2.37 (×2) and 2.40 Å and 1 Pd at 2.75 Å. From it, that site's other neighbours are 3 Se at 3.12, 3.86 and 3.88 Å. One Pd lies 1.40 Å along the normal and 0.44 Å sideways from a site of Pt, with 3 Se at 2.37 (×2) and 2.47 Å and 1 Pt at 2.75 Å."}, {"method": "r²SCAN+rVV10, roughly, in the small cell", "above_the_lowest_eV": 0.17, "net_spin_μB": 0, "structure": "One Pt lies 1.41 Å along the normal and 0.27 Å sideways from a site of Pt, with 3 Se at 2.34, 2.37 and 2.39 Å and 1 Pd at 2.82 Å. From it, that site's other neighbours are 3 Se at 3.65, 3.72 and 3.96 Å. One Pd lies 1.39 Å along the normal and 0.32 Å sideways from a site of Pt, with 3 Se at 2.35, 2.38 and 2.47 Å and 1 Pt at 2.82 Å."}, {"method": "r²SCAN+rVV10, roughly, in the small cell", "above_the_lowest_eV": 0.81, "net_spin_μB": 0, "structure": "One Pt lies 1.21 Å along the normal and 0.56 Å sideways from a site of Pt, with 4 Se at 2.37 (×2), 2.43 and 2.52 Å and 1 Pd at 2.88 Å. From it, that site's other neighbours are 2 Se at 4.05 Å. One Pd lies 1.30 Å along the normal and 0.74 Å sideways from a site of Pt, with 4 Se at 2.37 (×2), 2.48 and 2.71 Å and 1 Pt at 2.88 Å. The sheet bends by 0.2 Å across the cell."}], "the_same_neutral_atoms_as_another_defect": {"lower_by_eV": {"HSE06": 1.38, "r²SCAN+rVV10": 1.01}, "method": "HSE06", "net_spin_μB": 0, "structure": "One Pd lies 1.46 Å beyond the sheet's outer plane of atoms, in line with a site of Pt along the normal, with 3 Se at 2.55 Å and 1 Pt at 2.86 Å."}, "run_times": ["r²SCAN+rVV10 single point in our DFT code (36 atoms): 16 s on 4 vCPUs (AMD EPYC).", "r²SCAN+rVV10 rough relaxations of the search, up to eight in turn, in our DFT code, 26 runs (37 atoms): 49 to 2,023 s each on 4 vCPUs (AMD EPYC 9755, AMD EPYC 9845).", "relaxations with a learned potential, and not DFT (37 atoms): 11 s on one shared H100.", "r²SCAN+rVV10 single point in our DFT code, 7 runs (75 to 76 atoms): 33 to 203 s each on 16 vCPUs (AMD EPYC, AMD EPYC 9755).", "r²SCAN+rVV10 relaxation in our DFT code, 20 runs (76 atoms): 111 to 718 s each on 16 vCPUs (AMD EPYC 9755, Intel Xeon 6975P-C, Intel Xeon Platinum 8488C).", "HSE06 single point in our DFT code (75 atoms): 15 s on one H200.", "HSE06 relaxation in our DFT code, 31 runs (76 atoms): 12 to 47 s each on one H100.", "r²SCAN+rVV10 search for a lower electronic state in our DFT code, 9 runs (76 atoms): 307 to 1,405 s each on 16 vCPUs (AMD EPYC 9755).", "HSE06 search for a lower electronic state in our DFT code, 9 runs (76 atoms): 26 to 46 s each on one H100.", "screened hybrid single point in our DFT code (75 atoms): 23 s on one H200.", "screened hybrid single point with a search for a lower electronic state in our DFT code, 5 runs (76 atoms): 44 to 85 s each on one H100.", "rev-vdW-DF2 single point in our DFT code (75 atoms): 21 s on 16 vCPUs (AMD EPYC).", "rev-vdW-DF2 relaxation with a search for a lower electronic state in our DFT code, 5 runs (76 atoms): 75 to 245 s each on 16 vCPUs (AMD EPYC 9755, Intel Xeon 6975P-C).", "r²SCAN+rVV10 spin–orbit single point in our DFT code (75 atoms): 12 s on one H100.", "r²SCAN+rVV10 spin–orbit single point with a search for a lower electronic state in our DFT code, 5 runs (76 atoms): 19 to 31 s each on one H100."]}